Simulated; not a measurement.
{"material": "ZrO2 with Ba on 3.12% of the cation sites and compensating vacancies on 1.56% of the O sites, as a (111) film at 0% biaxial strain", "wanted": "its permittivity, stiffness and piezoelectric constants", "series": ["Fluorite oxides with 1 Ba on cation sites and 1 anion vacancy, in a cell of 32 formula units, as a (111) film at 0% strain: the host changes", "ZrO2 with 1 X on cation sites and 1 anion vacancy, in a cell of 32 formula units, as a (111) film at 0% strain: the element X changes", "ZrO2 with n Ba on cation sites and n anion vacancies, in a cell of 32 formula units, as a (111) film at 0% strain: the number n changes", "ZrO2 with 1 Ba on cation sites and 1 anion vacancy, in a cell of 32 formula units, as a (111) film: the strain changes"], "method": "Plane-wave PAW DFT in our DFT code, at 0 K, in a neutral periodic cell of 32 formula units, Zr31BaO63, with a smooth cutoff centred at 570 eV (510 in HSE06). Structures were searched with the learned potential PET-MAD, and relaxed on the forces of r²SCAN+rVV10. The cations are in one fixed quasi-random arrangement. Vacancies and guest anions are on the lowest sites that a search of each stress-free phase found. The search for the tetragonal phase leans against forms in which Hf and Zr lose their eighth bond, so such a form can lie lower. The film is a bulk cell with no surfaces, whose plane is held at this strain from the same composition's stress-free polar phase (positive is tensile). It can stretch and shear out of that plane. The other phases are clamped to that plane, each in the lowest of the orientations that fit it best. One that wasn't found may last in an orientation that fits less well. Values in r²SCAN, PBEsol and LDA are each relaxed again in that functional, on its own lattice. Gaps are between the last filled and the first empty level on four k-points that include Γ, after a search for lower electronic states, and HSE06's are on the r²SCAN+rVV10 structures. Optical permittivities and Born charges are by perturbation theory, on k-points that our DFT code refines. The ions' harmonic response, the stiffness and the Berry phases are by finite differences on the k-point (¼, ¼, ¼).", "definitions": "Permittivities are relative and at fixed strain, stiffnesses are at fixed field, and piezoelectric constants are the proper ones. All are those of one domain, with no part from moving walls, hopping defects or a change of phase. Axes 1, 2 and 3 are x, y and z, which lie along or near each cell's a, b and c. In the polar phase a is the long axis, and c points along the polarisation as counted from the fluorite structure. The tetragonal phase has a cell like the fluorite's, and its fourfold axis is that of its largest shift, which is usually a. d33f is along the normal of the film, with the plane across it clamped. A mean is a third of the trace. Stiffnesses are the slopes of the stress in the strained state, and C13 is that of σ3. The effective polar frequency is that at which one vibration with all the Born charges' strength would give the ions' part of the permittivity. The shifts are means along axis 3, for a field or a strain along it, and linearity is tested only there. Coordinations are Hoppe's effective ones.", "known_errors": ["Mean errors of r²SCAN+rVV10 against measurements at room temperature, with marks that were set beforehand: monoclinic and polar fluorites' static permittivity, 17% on 4 values (mark 25%); bulk yttria-stabilised zirconia's static permittivity, 21% on 4 values (mark 20%) and 44% on 1 change with doping, which misses; doped tetragonal and cubic films' static permittivity, 41% on 6 values (mark 25%), which misses; yttria-stabilised zirconia's optical permittivity, 9% on 1 value (mark 10%).", "For HfO2 and its alloys alone, the sizes were off by these amounts: static permittivity −31 to +145% (8 values).", "For ZrO2 and its alloys alone, the sizes were off by these amounts: static permittivity −11 to +27% (6 values); optical permittivity +9% (1 value).", "Laboratories differ by up to about half on these permittivities. Stiffnesses, piezoelectric constants, strained films and uncompensated vacancies weren't checked against measurements.", "Against denser k-meshes, in one or two doped cells, the semilocal permittivities, stiffnesses and e33 moved by 0.2% at most, and the shears' e by under 2%, but the one k-point splits tetragonal HfO2's two equal principal values by up to 6%.", "In 16 polar cells VASP, along our DFT code's patterns of shifts, differed on average by 2.9% in the ions' part of ε33, 3.7% in e33 and 0.6% in C33.", "In 3 doped hafnias, the standard deviation between two or three quasi-random arrangements was 0 to 2% in the monoclinic phase's mean static permittivity, 1 to 5% in the polar one's, 18 to 39% in the tetragonal one's and 7 to 43% in e33.", "In 5 doped zirconias, the standard deviation between two or three quasi-random arrangements was 0 to 1% in the monoclinic phase's mean static permittivity, 1 to 10% in the polar one's, 2 to 7% in the tetragonal one's and 3 to 32% in e33."], "doubts": ["Some of these results are doubtful; see the notes after them."], "phases": {"polar orthorhombic (Pca2₁)": {"mean_static_permittivity": {"r²SCAN+rVV10": 25.3, "r²SCAN": 26.1, "PBEsol": 26.6, "LDA": 24.8}, "static_permittivity_normal_to_the_film": {"r²SCAN+rVV10": 25.5, "r²SCAN": 26.4, "PBEsol": 26.9, "LDA": 25.0}, "static_permittivity_11_22_33": {"r²SCAN+rVV10": [21.9, 26.3, 27.6], "r²SCAN": [22.5, 27.5, 28.5], "PBEsol": [23.1, 28.3, 28.4], "LDA": [21.6, 26.2, 26.7]}, "mean_optical_permittivity": {"r²SCAN+rVV10": 5.03, "r²SCAN": 5.0, "PBEsol": 5.48, "LDA": 5.47}, "e33_C_per_m2": {"r²SCAN+rVV10": -1.65, "r²SCAN": -1.44, "PBEsol": -1.56, "LDA": -1.86}, "e31_C_per_m2": {"r²SCAN+rVV10": -1.63, "r²SCAN": -1.9, "PBEsol": -1.52, "LDA": -1.17}, "e32_C_per_m2": {"r²SCAN+rVV10": -2.06, "r²SCAN": -2.04, "PBEsol": -1.95, "LDA": -1.92}, "e15_C_per_m2": {"r²SCAN+rVV10": -0.26, "r²SCAN": -0.32, "PBEsol": -0.26, "LDA": -0.17}, "e24_C_per_m2": {"r²SCAN+rVV10": 0.64, "r²SCAN": 0.64, "PBEsol": 0.68, "LDA": 0.69}, "d33f_pm_per_V": {"r²SCAN+rVV10": -2.9, "r²SCAN": -3.17, "PBEsol": -2.79, "LDA": -2.46}, "C11_C22_C33_GPa": {"r²SCAN+rVV10": [357, 349, 350], "r²SCAN": [335, 350, 356], "PBEsol": [346, 340, 341], "LDA": [381, 354, 348]}, "C23_C13_C12_GPa": {"r²SCAN+rVV10": [114, 105, 134], "r²SCAN": [116, 98, 124], "PBEsol": [114, 106, 133], "LDA": [118, 121, 152]}, "C44_C55_C66_GPa": {"r²SCAN+rVV10": [85, 83, 113], "r²SCAN": [83, 77, 108], "PBEsol": [79, 78, 108], "LDA": [84, 87, 117]}, "gap_eV": {"r²SCAN+rVV10": 4.21, "r²SCAN": 4.22, "PBEsol": 3.7, "LDA": 3.7, "HSE06": 5.29}, "lattice_constants_A": {"r²SCAN+rVV10": [5.291, 5.063, 5.106], "r²SCAN": [5.307, 5.075, 5.122], "PBEsol": [5.276, 5.053, 5.094], "LDA": [5.232, 5.018, 5.052]}, "what_explains_them_in_r²SCAN+rVV10": {"volume_per_cation_site_A3": 34.2, "density_g_per_cm3": 6.029, "by_element": {"Ba": {"coordination": 7.0, "bond_A": 2.6, "bader_charge_e": 1.53, "mean_born_charge_e": 2.86, "shift_against_O_pm_per_MV_per_cm": 0.59, "shift_against_O_pm_per_percent_of_strain": -1.79}, "Zr": {"coordination": 6.6, "bond_A": 2.143, "bader_charge_e": 2.68, "mean_born_charge_e": 5.35, "shift_against_O_pm_per_MV_per_cm": 0.96, "shift_against_O_pm_per_percent_of_strain": -1.21}, "O": {"coordination": 3.3, "bond_A": 2.143, "bader_charge_e": -1.34, "mean_born_charge_e": -2.68}}, "mean_stress_in_the_plane_GPa": -0.2, "anions'_mean_polar_shift_A": 0.292, "vacancies'_and_guest_anions'_sites": [{"what": "anion vacancy", "bonded_sites": ["Ba", "Zr", "Zr"], "nearest_dopant_A": 2.0}], "effective_polar_frequency_per_cm": 300, "ions'_part_of_the_permittivity_33": {"linear": 22.7, "between fields of ±1 MV/cm": 22.7}, "with_the_ions_clamped": {"e33_C_per_m2": 0.61, "C33_GPa": 408}, "ions'_part_of_e33_C_per_m2": {"linear": -2.26, "between strains of ±0.5%": -2.27}}}, "tetragonal (P4₂/nmc)": {"orientation": "It has its fourfold axis at about 55° to the film's normal.", "mean_static_permittivity": {"r²SCAN+rVV10": 53.9, "r²SCAN": 61.6, "PBEsol": 64.1, "LDA": 45.3}, "static_permittivity_normal_to_the_film": {"r²SCAN+rVV10": 52.5, "r²SCAN": 55.8, "PBEsol": 53.1, "LDA": 44.8}, "static_permittivity's_principal_values": {"r²SCAN+rVV10": [21.1, 63.3, 77.3], "r²SCAN": [21.4, 67.7, 95.6], "PBEsol": [23.3, 68.5, 100.4], "LDA": [23.0, 54.3, 58.5]}, "mean_optical_permittivity": {"r²SCAN+rVV10": 5.05, "r²SCAN": 5.02, "PBEsol": 5.52, "LDA": 5.53}, "gap_eV": {"r²SCAN+rVV10": 4.4, "r²SCAN": 4.43, "PBEsol": 3.86, "LDA": 3.82, "HSE06": 5.53}, "lattice_constants_A": {"r²SCAN+rVV10": [5.221, 5.113, 5.111], "r²SCAN": [5.243, 5.123, 5.123], "PBEsol": [5.2, 5.101, 5.099], "LDA": [5.141, 5.064, 5.062]}, "share_of_Hf_and_Zr_with_eight_bonds_of_those_that_vacancies_allow": {"r²SCAN+rVV10": 0.88, "r²SCAN": 0.88, "PBEsol": 0.88, "LDA": 0.88}, "what_explains_them_in_r²SCAN+rVV10": {"angles_deg": [89.4, 90.8, 90.2], "volume_per_cation_site_A3": 34.1, "density_g_per_cm3": 6.046, "by_element": {"Ba": {"coordination": 7.4, "bond_A": 2.584, "bader_charge_e": 1.53, "mean_born_charge_e": 2.83, "shift_against_O_pm_per_MV_per_cm": 6.1}, "Zr": {"coordination": 6.5, "bond_A": 2.149, "bader_charge_e": 2.69, "mean_born_charge_e": 5.42, "shift_against_O_pm_per_MV_per_cm": 4.97}, "O": {"coordination": 3.3, "bond_A": 2.152, "bader_charge_e": -1.35, "mean_born_charge_e": -2.71}}, "mean_stress_in_the_plane_GPa": 0.7, "anions'_mean_tetragonal_shift_along_a_b_c_A": [0.27, 0.01, 0.01], "vacancies'_and_guest_anions'_sites": [{"what": "anion vacancy", "bonded_sites": ["Ba", "Zr", "Zr", "Zr"], "nearest_dopant_A": 2.1}], "effective_polar_frequency_per_cm": 194, "ions'_part_of_the_permittivity_33": {"linear": 58.1, "between fields of ±1 MV/cm": 120.5}}}, "monoclinic (P2₁/c)": {"not_found": "It relaxed to a structure nearer to the tetragonal phase. It ended 0.21 Å rms from the pure tetragonal phase, with 1 atom over 0.7 Å from its sites, and 10% of the way to the polar phase."}}, "r²SCAN+rVV10_structure_of_the_polar_phase": {"cell_A": [[10.582, 0.001, -0.008], [0.0, 10.126, -0.008], [0.0, 0.001, 10.212]], "fractional_positions": {"Ba": "0.0078 0.0316 0.0107", "Zr": "0.9808 0.9895 0.5016; 0.0126 0.7599 0.7552; 0.0131 0.7561 0.2493; 0.9838 0.4829 0.9980; 0.9817 0.4963 0.5026; 0.0150 0.2605 0.7394; 0.0094 0.2662 0.2703; 0.7663 0.9880 0.7481; 0.7624 0.9879 0.2503; 0.7397 0.7607 0.0018; 0.7336 0.7583 0.5007; 0.7648 0.4890 0.7512; 0.7634 0.4917 0.2478; 0.7273 0.2559 0.9993; 0.7285 0.2552 0.4978; 0.4841 0.9872 0.9995; 0.4817 0.9877 0.5009; 0.5171 0.7566 0.7510; 0.5147 0.7571 0.2502; 0.4890 0.4943 0.9988; 0.4831 0.4913 0.4977; 0.5162 0.2563 0.7470; 0.5123 0.2564 0.2496; 0.2639 0.9849 0.7530; 0.2638 0.9858 0.2547; 0.2358 0.7533 0.9990; 0.2303 0.7575 0.5014; 0.2650 0.4934 0.7455; 0.2628 0.4907 0.2463; 0.2537 0.2626 0.9871; 0.2361 0.2554 0.4963", "O": "0.8637 0.8525 0.8707; 0.8813 0.8518 0.6239; 0.8655 0.8553 0.3781; 0.8745 0.8409 0.1324; 0.9331 0.5844 0.8210; 0.8144 0.5900 0.5713; 0.9306 0.5870 0.3215; 0.8148 0.5808 0.0660; 0.8666 0.3460 0.8744; 0.8815 0.3569 0.6225; 0.8623 0.3558 0.3769; 0.8878 0.3451 0.1257; 0.9301 0.0902 0.7761; 0.8076 0.0827 0.5510; 0.9354 0.0862 0.3049; 0.7909 0.0921 0.0750; 0.6155 0.8928 0.8767; 0.6313 0.8922 0.6248; 0.6132 0.8912 0.3754; 0.6305 0.8926 0.1257; 0.6822 0.6566 0.8189; 0.5644 0.6583 0.5684; 0.6818 0.6567 0.3200; 0.5678 0.6587 0.0712; 0.6153 0.3934 0.8725; 0.6326 0.3921 0.6238; 0.6127 0.3926 0.3735; 0.6334 0.3912 0.1247; 0.6787 0.1563 0.8181; 0.5621 0.1570 0.5696; 0.6776 0.1586 0.3183; 0.5490 0.1623 0.0660; 0.3699 0.8526 0.8763; 0.3813 0.8547 0.6270; 0.3648 0.8515 0.3770; 0.3869 0.8572 0.1256; 0.4323 0.5913 0.8204; 0.3161 0.5903 0.5693; 0.4299 0.5869 0.3159; 0.3163 0.5841 0.0683; 0.3714 0.3590 0.8671; 0.3843 0.3540 0.6195; 0.3620 0.3547 0.3689; 0.3865 0.3574 0.1200; 0.4244 0.0941 0.8251; 0.3124 0.0880 0.5708; 0.4292 0.0885 0.3213; 0.2907 0.0855 0.0691; 0.1278 0.8810 0.8705; 0.1290 0.8957 0.6248; 0.1133 0.8921 0.3773; 0.1457 0.8692 0.1364; 0.1799 0.6512 0.8217; 0.0653 0.6589 0.5748; 0.1818 0.6535 0.3268; 0.0710 0.6396 0.0784; 0.1206 0.3899 0.8746; 0.1353 0.3921 0.6224; 0.1154 0.3988 0.3759; 0.1314 0.3533 0.1218; 0.1737 0.1525 0.8268; 0.0615 0.1671 0.5522; 0.1783 0.1568 0.3148"}}, "notes_on_the_results": {"doubts": ["The tetragonal phase's ions don't respond linearly to fields of ±1 MV/cm in r²SCAN+rVV10, so its linear values may hold only for much smaller ones."]}, "run_times": ["one phase's search with PET-MAD, and its r²SCAN+rVV10 relaxations in our DFT code, 3 runs (95 atoms): 400 to 775 s each on 4 vCPUs (AMD EPYC).", "one phase's search with PET-MAD, and its r²SCAN+rVV10 relaxations in our DFT code, 3 runs (95 atoms): 798 to 1,360 s each on 8 vCPUs (AMD EPYC).", "one phase's r²SCAN+rVV10 relaxations in our DFT code as a clamped film, with starts and steps from PET-MAD, 3 runs (95 atoms): 251 to 1,111 s each on 8 vCPUs (Intel Xeon).", "r²SCAN+rVV10 relaxations and responses to fields and strains, for 2 phases, in our DFT code (95 atoms): 5,883 s on 16 vCPUs (Intel Xeon).", "the phases relaxed again in r²SCAN, in our DFT code, with steps from PET-MAD (95 atoms): 254 s on 8 vCPUs (Intel Xeon).", "r²SCAN relaxations and responses to fields and strains, for 2 phases, in our DFT code (95 atoms): 2,638 s on 16 vCPUs (Intel Xeon).", "the phases relaxed again in PBEsol, in our DFT code, with steps from PET-MAD (95 atoms): 240 s on 8 vCPUs (Intel Xeon).", "PBEsol relaxations and responses to fields and strains, for 2 phases, in our DFT code (95 atoms): 1,094 s on 16 vCPUs (Intel Xeon 6975P-C).", "the phases relaxed again in LDA, in our DFT code, with steps from PET-MAD (95 atoms): 261 s on 8 vCPUs (Intel Xeon).", "LDA relaxations and responses to fields and strains, for 2 phases, in our DFT code (95 atoms): 1,418 s on 16 vCPUs (Intel Xeon).", "HSE06 single points in our DFT code, with a search for lower electronic states (95 atoms): 802 s on 16 vCPUs (Intel Xeon)."]}